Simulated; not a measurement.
{"film": "amorphous Ga–Zn oxide (Ga:Zn = 1:5)", "defect": "one H in an oxygen vacancy", "series": "Single H atoms in oxygen vacancies in amorphous Ga–Zn oxide (Ga:Zn = 1:5), from site to site", "method": "Plane-wave PAW DFT in our DFT code, at the one k-point (¼, ¼, ¼) and at the film's own fixed lattice. r²SCAN found the structures, with the middle of a smooth cutoff at 330 eV in the searches and then at 540 eV. HSE06, DD-PBE0 and HISS are single points at those structures, at 510 eV. DD-PBE0 has 1/ε∞ = 0.288 of exact exchange, by the film's calculated ε∞, and HISS is a double range-separated hybrid. An even number of electrons was relaxed without spin, and then tested for a lower magnetic state in r²SCAN, but in the hybrids only at saddles with a narrow gap. \"HSE06, relaxed\" is no single point, but has each structure converged again in HSE06. At each charge DFT relaxed starting structures about the site, and for a full shell that stayed there a learned potential proposed more. The lowest form at the site was taken, which needn't be the lowest in the cell. Where hops were searched, it then settled, step by step, into any lower minimum that it reaches with its electrons kept, either over less than 0.2 eV or, if that minimum is no hop away, by a way no higher than its lowest hop. Values are for the settled form unless they say otherwise. Only forms with the H on metal were searched, and a hydroxyl beside trapped electrons may lie lower. Further electrons count as the defect's if a metal within 4.2 Å of the H has a good share of them, so their trap may be a new bond beside it. Some starts at −1 moved metals or an O by 1 to 3 Å to make room for one, and how fast such a form arises is unknown. The learned potential followed up only the first round of those starts, and only where that gave a new or lower form. A formation energy has the Fermi level at the conduction edge, counts O from ½O₂ and H from ½H₂ at rest, and has Kumagai and Oba's correction for a charge's images. A level (q/q′) is the Fermi level at which those charges tie. Levels are counted from the same method's conduction edge in the perfect cell, with its atoms at rest, so a negative one is in the gap and a positive one in the band. That edge is at Γ, from a 2×2×2 mesh. Electrons that spread over more than a quarter of the atoms are the band's, and give no value. Atoms' shares and charges, lengths and harmonic wavenumbers are r²SCAN's. A free energy adds the ideal gas and three modes for each atom that comes or goes, and no other change in the film's vibrations or edges. To see whether the glass itself had relaxed, each full shell's form was undone, with any missing O put back in the best of up to 25 holes. A form one hop away wasn't, and may include such a gain. It's the end of one of the lowest few hops, and others may end lower. In, Ga and Zn count as bonded to O within 2.65, 2.35 and 2.5 Å, and to H within 2.45, 2.2 and 2.25. A bond to O is broken or made if it passes that by 0.15 Å on both sides. Coordinates are in Å from the O, the vacant site, the H or the middle of two H.", "film's_making": "The film is modelled by 7 cubic, periodic and stoichiometric cells of 150 atoms, with no surface and no hydrogen of their own. A learned potential cooled each from a melt, at 30 K/ps from 1,900 to 700 K, at no pressure. Most compositions were cooled more slowly, but those like this one then tend to crystallise. 1 more of this film's cells was dropped for beginning to crystallise. r²SCAN relaxed the cells to zero pressure, though a cube keeps a shear stress of about 1 GPa, and aged them: it put a vacancy (neutral, and +2) or a proton at each O, or a hydride beside each metal atom, relaxed, undid that and relaxed again, and kept any form that was over 0.04 eV lower with no O–O or metal–metal bond. A wider search can still find lower ones. A sputtered or ALD film isn't made so, and its structure may differ.", "known_errors": "At 34 sites r²SCAN's search was repeated with twice the effort and another seed. Of their 60 forms, 49 kept their energy within 0.05 eV. Seven came out lower, by up to 0.4 eV (about 30% of r²SCAN's gap), and four higher, by up to 0.75. Forms in five compositions were relaxed again in cells eight times as large, in r²SCAN at the lower cutoff and with no new search. Some bare vacancies then gave their electrons to the band, and fell by 0.4 to 1.5 eV (30% of r²SCAN's gap or more), so the small cell can hold forms that a film wouldn't. They were all three neutral ones whose filled level lay within 0.3 eV of the conduction edge, three of 13 from there to 0.7, and seven of nine at +1 within 0.6, but none of 13 deeper forms. With electrons kept at the defect, 39 levels moved by 0.05 eV (root mean square; 4% of that gap), and 81 formation energies by 0.06, but 20 others, in which more than five atoms move over 0.5 Å, by 0.18 (15%). At the same structures, 16 r²SCAN levels differed in VASP by 0.04 eV, and 40 formation energies by 0.07 (root mean squares; 3 and 5% of the gap). From each method's conduction edge, 29 levels lay on average 0.57 eV higher in r²SCAN than in the RPA with G₀W₀'s edge, and 0.40 higher in HSE06 (19 and 14% of G₀W₀'s gap). DD-PBE0's and HISS's differed from the RPA's by 2 and 5% of it (root mean squares), though their gaps are 17% wider. Those tests were made before starts that rearrange the film were added at −1. With about twice the starts, that form's energy then stayed within 0.05 eV at 11 of 16 sites, fell at two, by up to 0.7 eV (about half of r²SCAN's gap), and rose at three, by up to 0.5. In cells eight times as large, 20 forms with two electrons trapped beside one H were relaxed again too. Five of the nine whose filled level lay over r²SCAN's conduction edge or within 0.3 eV of it gave them to the band, but none of 11 deeper ones. With their electrons kept, their levels moved by 0.05 eV (root mean square; 3% of r²SCAN's gap). ", "lab_check": "We found no measured thermodynamic level or formation energy of this defect in an amorphous film, so those and their trends with composition are unchecked. In crystalline ZnO, r²SCAN makes H on an O site a shallow donor, as is observed. Five of hydrogen's harmonic wavenumbers in crystalline ZnO and In₂O₃ were 5.3% from measured ones in r²SCAN (root mean square, with the stretches' anharmonicity taken out), which just misses our bar of 5%. This defect's two were 8% low and 5% high. HSE06's gap of amorphous InGaZnO₄ is 21% under measured ones, and DD-PBE0's and HISS's are 8 to 9% over.", "cell": {"atoms": "Ga12 Zn60 O78", "side_Å": 12.41, "film's_density_g/cm³": 5.27}, "site": "cell 3, site 84 (Ga2Zn), an O that was chosen at random, apart from its cell's others", "that_O_in_the_perfect_film": {"its_metals_(and_how_many_O_each_has)": "Ga at 1.82 Å (4 O), Ga at 1.84 Å (4 O), Zn at 1.98 Å (4 O)", "Bader_charge_e": -1.34, "electron's_potential_energy_over_the_mean_at_O_eV": -0.28, "atoms_within_3.5_Å_xyz": "O 0.00 0.00 0.00; Ga 0.38 -0.55 -1.69; Ga -1.57 -0.25 0.93; Zn 1.41 1.14 0.79; O -0.99 -1.55 2.13; O 0.88 1.02 -2.54; O 0.68 0.83 2.69; O 1.69 -1.84 -1.52; Zn 2.16 -1.92 0.45; O -1.17 -0.91 -2.60; O 2.98 -0.08 0.45; O -2.98 -0.47 -0.26; O -2.19 1.29 1.73; O 1.34 2.98 0.17; Zn 0.63 2.87 -1.65; Ga 0.50 -1.02 3.22"}, "cell's_gap_eV": {"r²SCAN": 1.32, "HSE06": 2.51, "DD-PBE0": 3.58, "HISS": 3.39, "HSE06, relaxed": 2.53}, "calculated_static_permittivity_in_the_correction": 11.1, "charges": [{"charge": "+1", "starting_structures": "28", "hydrogen_is": "H on metal", "hydrogen": [{"nearest_O_Å": 2.743, "its_metals": "Ga at 1.62 Å (3 O), Zn at 1.89 Å (3 O)", "Bader_charge_e": -0.45}], "from_the_chosen_site_Å": 0.14, "film's_change": {"furthest_move": "Zn by 1.32 Å", "move_over_0.5_Å": "1 Zn, 1 Ga and 2 O", "bonds_broken": "2 Zn–O", "bonds_made": "1 Ga–O"}, "atoms_within_3.5_Å_xyz": "H 0.00 0.00 0.00; Ga 0.27 -0.54 -1.51; Zn 1.32 1.08 0.81; O 0.73 1.00 -2.45; O 0.54 0.73 2.63; O 1.56 -1.86 -1.42; O 2.86 -0.12 0.48; O -1.25 -0.97 -2.46; O -1.21 -1.63 2.12; Zn 2.16 -2.01 0.49; Ga -2.54 -0.57 1.48; O -3.05 -0.22 -0.26; O 1.21 2.92 0.21; O -2.41 1.27 1.82; Zn 0.53 2.87 -1.62; Ga 0.36 -1.15 3.23", "H's_wavenumbers_cm⁻¹": [1681, 875, 639], "formation_energy_eV": {"r²SCAN": 3.6, "HSE06": 3.72, "DD-PBE0": 4.22, "HISS": 4.34, "HSE06, relaxed": 3.73}, "of_which_the_images'_correction_in_r²SCAN_eV": 0.15, "to_add_for_a_free_energy_eV": {"for its O, against 0.2 bar of O₂": {"100 °C": -0.39}, "for its H, against 0.05 bar of H₂": {"100 °C": 0.31}, "note": "Those two gases can't be in equilibrium together. In H₂, water sets a far lower potential for O, which wasn't calculated."}}, {"charge": "0", "starting_structures": "10, of which 5 gave electrons to the conduction band", "hydrogen_is": "H on metal", "hydrogen": [{"nearest_O_Å": 2.771, "its_metals": "Ga at 1.61 Å (3 O), Zn at 1.92 Å (3 O)", "Bader_charge_e": -0.46}], "trapped_electrons": {"of_the_highest_filled_level": "Zn with 2 O has 35% (and gains 0.43 e), Zn with 4 O has 9% (and gains 0.09 e)", "closest_of_those_metals": "Zn–Zn at 3.22 Å, against 5.60 in the perfect film"}, "from_the_chosen_site_Å": 0.15, "film's_change": {"furthest_move": "Zn by 2.42 Å", "move_over_0.5_Å": "1 Zn, 1 Ga and 1 O", "bonds_broken": "4 Zn–O", "bonds_made": "1 Ga–O"}, "trapped_electrons'_Kohn–Sham_level_eV": {"r²SCAN": -0.06, "HSE06": -0.52, "DD-PBE0": -1.42, "HISS": -0.93, "HSE06, relaxed": -0.6}, "formation_energy_eV": {"r²SCAN": 4.68, "HSE06": 4.59, "DD-PBE0": 4.69, "HISS": 5.04, "HSE06, relaxed": 4.58}}, {"charge": "−1", "starting_structures": "60, of which 25 gave electrons to the conduction band, 9 went to another place or bonding and 4 trapped their charge elsewhere in the film", "hydrogen_is": "H on metal", "hydrogen": [{"nearest_O_Å": 2.784, "its_metals": "Ga at 1.62 Å (3 O), Zn at 1.90 Å (3 O)", "Bader_charge_e": -0.45}], "trapped_electrons": {"of_the_highest_filled_level": "Zn with 1 O has 25% (and gains 0.70 e), Zn with 3 O has 20% (and gains 0.48 e)", "closest_of_those_metals": "Zn–Zn at 2.45 Å, against 5.60 in the perfect film"}, "from_the_chosen_site_Å": 0.16, "film's_change": {"furthest_move": "Zn by 3.20 Å", "move_over_0.5_Å": "1 Zn, 2 O and 1 Ga", "bonds_broken": "6 Zn–O", "bonds_made": "1 Ga–O and 1 Zn–O"}, "atoms_within_3.5_Å_xyz": "H 0.00 0.00 0.00; Ga 0.21 -0.48 -1.53; Zn 1.31 1.11 0.82; O 0.62 1.06 -2.50; O 1.52 -1.80 -1.49; O 0.53 0.79 2.63; O 2.83 -0.10 0.44; O -1.26 -1.58 2.09; Zn 2.11 -1.97 0.42; O -1.33 -0.87 -2.46; Ga -2.63 -0.47 1.37; O 1.25 2.95 0.28; Zn 0.13 2.91 -1.43; O -2.37 1.26 1.84; Ga 0.30 -1.06 3.13; O -3.32 -0.85 -0.24", "H's_wavenumbers_cm⁻¹": [1693, 836, 658], "trapped_electrons'_Kohn–Sham_level_eV": {"r²SCAN": -0.79, "HSE06": -1.47, "DD-PBE0": -2.42, "HISS": -1.98, "HSE06, relaxed": -1.46}, "formation_energy_eV": {"r²SCAN": 4.84, "HSE06": 4.51, "DD-PBE0": 4.17, "HISS": 4.69, "HSE06, relaxed": 4.49}, "of_which_the_images'_correction_in_r²SCAN_eV": 0.1, "to_add_for_a_free_energy_eV": {"for its O, against 0.2 bar of O₂": {"100 °C": -0.39}, "for its H, against 0.05 bar of H₂": {"100 °C": 0.31}, "note": "Those two gases can't be in equilibrium together. In H₂, water sets a far lower potential for O, which wasn't calculated."}}], "level_(+1/−1)_from_the_conduction_edge_eV": {"r²SCAN": 0.62, "HSE06": 0.39, "DD-PBE0": -0.03, "HISS": 0.18, "HSE06, relaxed": 0.38}, "stable_charge_at_the_conduction_edge,_before_any_hop": {"r²SCAN": "+1", "HSE06": "+1", "DD-PBE0": "−1", "HISS": "+1", "HSE06, relaxed": "+1"}, "those_methods_agree_on_it": false, "formation_energy_of_this_site's_vacancy_with_no_H,_before_any_settling_elsewhere,_by_charge_eV": {"+2": {"r²SCAN": 3.82, "HSE06": 4.17, "DD-PBE0": 5.14, "HISS": 5.16, "HSE06, relaxed": 4.18}, "0": {"r²SCAN": 4.05, "HSE06": 3.88, "DD-PBE0": 3.98, "HISS": 4.35, "HSE06, relaxed": 3.88}}, "energy_of_filling_it_from_H₂,_for_each_H,_with_electrons_at_the_conduction_edge_eV": {"from charge 0 to +1": {"r²SCAN": -0.45, "HSE06": -0.16, "DD-PBE0": 0.24, "HISS": -0.02, "HSE06, relaxed": -0.15}, "from charge +2 to +1": {"r²SCAN": -0.23, "HSE06": -0.45, "DD-PBE0": -0.92, "HISS": -0.83, "HSE06, relaxed": -0.45}}, "notes": ["At charge 0, in r²SCAN, HSE06 and relaxed HSE06, the highest filled level lies over the conduction edge or within 0.6 eV of it, so in a larger cell the band may take its electrons.", "At charge −1, a start whose charge was trapped further off, and so doesn't count as this defect's, lay 0.3 eV lower in the search.", "At charge −1, a start in which the vacancy or its H went to another place or bonding lay 0.2 eV lower in the search."], "note_on_the_runs": "A run of rough relaxations has up to four, with the time of all and the steps of the longest.", "run_times": ["rough r²SCAN relaxations of a search, in our DFT code, 50 runs (150 atoms): 62 to 3,158 s each on 4 vCPUs (AMD EPYC, Intel Xeon).", "relaxations with a learned potential, and not DFT, 2 runs (150 atoms): 6 s each on one shared H100.", "r²SCAN relaxation and single point, in our DFT code, 4 runs (150 atoms): 132 to 260 s each on 8 vCPUs (AMD EPYC, Intel Xeon).", "single points in HSE06, DD-PBE0, HISS, with the search for lower states, in our DFT code, 4 runs (150 atoms): 55 to 68 s each on one H100.", "HSE06 relaxation and single point, in our DFT code, 4 runs (150 atoms): 20 to 34 s each on one H100.", "r²SCAN force constants by finite differences, in our DFT code, 3 runs (150 atoms): 131 to 541 s each on 8 vCPUs (AMD EPYC, Intel Xeon).", "the molecule O₂ in each method, in our DFT code (2 atoms): 270 s on 8 vCPUs (AMD EPYC).", "the molecule H₂ in each method, in our DFT code (2 atoms): 46 s on one H200.", "single points in r²SCAN, HSE06, DD-PBE0, HISS, with the search for lower states, in our DFT code (150 atoms): 154 s on one H100.", "single points in HSE06, with the search for lower states, in our DFT code (150 atoms): 33 s on one H100."]}